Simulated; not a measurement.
{"formula": "Ag2CdSiSeS3", "space_group": "Cm", "property": "surface energy and band edges", "of": {"face": "(1 1 -1)", "terminations": ["half a plane of Cd, with S at 0.83 Å beneath it as cut", "half a plane of Cd, with S at 0.89 Å beneath it as cut"]}, "method": {"name": "r²SCAN on a slab", "program": "dft"}, "notes": ["The cut leaves half of one plane on each side, and a face that ends in a whole plane can have very different values.", "The cut breaks 5.5 Ag–S (2.53 to 2.55 Å), 4.1 Cd–S (2.58 Å) and 1.4 Cd–Se (2.65 Å) bonds per nm², for the two new faces together.", "The slab's two sides differ, so its energy and stress are their means, and any pair of numbers is in the order of the terminations.", "The slab is bare and stoichiometric. A learned potential (PET-OMat) chose its cut and starting positions, from which r²SCAN relaxed it, with its middle held.", "The remaining notes are on the crystal's structure and ground state.", "r²SCAN puts Cu's and Ag's filled d levels too high, so such a compound's gap is typically 0.6 to 1.1 eV too narrow, and can close."], "caution": "Some of these results are doubtful; see the notes after them.", "values": {"mean_surface_energy_J_per_m2": null, "ionisation_energy_eV": null, "electron_affinity_eV": null}, "structure": {"cell": {"a": 8.005, "b": 7.876, "c": 7.055, "beta": 124.02}, "sites": [["Ag", "4b", 0, 0.2284, 0], ["Cd", "2a", 0.4811, 0, 0.4862], ["Si", "2a", 0.9773, 0, 0.4823], ["Se", "2a", 0.321, 0, 0.7285], ["S", "2a", 0.8676, 0, 0.6972], ["S", "4b", 0.3756, 0.2827, 0.2621]], "relaxed_in": "r²SCAN", "starting_structure": "a calculated one from the Open Quantum Materials Database", "slab": {"atoms": 48, "thickness_A": 15.1, "surface_cell": {"a": 7.05, "b": 10.71, "gamma": 104.7}}}, "ground_state": {"method": "r²SCAN", "program": "dft", "energy_above_hull_meV_per_atom": 25, "magnetic_order": "none"}, "notes_on_the_results": {"notes": ["More than 3.5 Å below the face, neighbouring atoms move 0.5 Å against each other as the slab relaxes, so it may no longer be a piece of this crystal. So its figures are unreliable, and none is given as a value."], "on_the_method": {"known_error": "None applies, since it gives no value."}}, "run_times": {"this_property": ["The learned potential PET-OMat, first guess at the structure, which DFT may not use (8 atoms): 9 s on 4 vCPUs (Intel Xeon).", "The learned potential PET-OMat, screening and relaxations of candidate slabs, 4 runs (at most 128 atoms): from 50 s (1 face) to 3.8 min (13 faces) on 16 vCPUs, summing to 7.7 min.", "r²SCAN single point, 23 runs: from 23 s (48 atoms, 4 k-points, cell with vacuum) to 5.5 min (64 atoms, 50 k-points, cell with vacuum) on 16 vCPUs, summing to 36 min.", "r²SCAN single point, 6 runs: from 7 s (8 atoms, 63 k-points) to 54 s (24 atoms, 9 k-points, cell with vacuum) on 4 vCPUs, summing to 2.8 min.", "r²SCAN relaxation in a fixed cell, 9 runs (cell with vacuum): from 29 s (24 atoms, 9 k-points, 5 steps) to 2.4 min (64 atoms, 6 k-points, 11 steps) on 16 vCPUs, summing to 14 min.", "r²SCAN single point with band energies, 4 runs (cell with vacuum): from 56 s (40 atoms, 9 k-points, bands at 20 k-points) to 3.3 min (64 atoms, 15 k-points, bands at 22 k-points) on 16 vCPUs (AMD EPYC), summing to 8.3 min.", "r²SCAN single point with band energies, 2 runs (8 atoms, bands at 1 k-point): 9 s (45 k-points) and 13 s (75 k-points) on 4 vCPUs (AMD EPYC).", "HSE06 single point with band energies (8 atoms, 75 k-points, bands at 3 k-points): 36 s on 16 vCPUs (AMD EPYC).", "HSE06 single point, 2 runs (48 atoms, cell with vacuum): 35 min (4 k-points) and 41 min (6 k-points) on 16 vCPUs (AMD EPYC).", "Together these used 38 vCPU-hours.", "These runs were for 6 cuts of its faces together."]}}